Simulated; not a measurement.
{"fragment": "cyclo[CCHCHCCHCH]", "formula": "C6H4", "face": "W(110)", "about": "Part of a network of reactions for the thermal atomic layer deposition of W on itself. The slab was cut from the crystal at rev-vdW-DF2's lattice (a = 3.172 Å), and is 6.7 Å thick, with its lowest 50% of atoms held. In rev-vdW-DF2's tests of this slab with Cl, CO and an adatom, a finer k-mesh than the energies' moved an energy of adsorption by up to 0.04 eV (2.1%), a wider cell (where the site was the same) by 0.010 eV (0.5%), and more held layers by 0.02 eV (0.8%), where the percentages are of those energies' mean size.", "method": "Plane-wave PAW DFT. rev-vdW-DF2 made the structures and vibrations, from starts that learned potentials proposed, and r²SCAN+rVV10, optB88-vdW and RPBE are single points on those structures. optB88-vdW is close kin to rev-vdW-DF2, so their agreement shows little, and RPBE has no dispersion, so it binds large fragments too weakly. A star marks what is adsorbed. Each fragment is alone in its cell on a clean face, where a film that grows is crowded and rough. Energies are electronic, with no zero-point energy unless they say so. The slab is W64, with its lowest 32 atoms held, in a cell of 1.14 nm² by 22.5 Å, with a dipole correction. Its k-mesh is 3×3 for structures and 3×3 for energies, which are extrapolated from a Gaussian smearing of 0.2 eV. Each energy had a search for lower electronic states. rev-vdW-DF2's also tested for a magnet, and the other methods have spin only where it found one. Free molecules and solids were relaxed in rev-vdW-DF2 too, in cells and meshes of their own, and each method has one cutoff for them and the slab. Atoms count as bonded within 1.22 times the sum of their covalent radii plus 0.1 Å, and hollows of different stacking aren't told apart. Wavenumbers are with the slab held still, so by the reduced mass the stretch of a bond to one of its atoms is too low, by up to about half where that atom is much the lighter.", "search": "The learned potential PET-MAD relaxed 112 starts, which were made by docking it at random sites. It then tried 96 changes to the lowest. Another learned potential relaxed 144 more starts. DFT relaxed 4 of the proposed structures.", "known_errors": ["Against 9 binding energies of H, O and small molecules on Ru, Rh and Ir, derived from measurements, the mean absolute error was 0.33 eV (29% of the mean size) in rev-vdW-DF2, 0.49 (43%) in r²SCAN+rVV10, 0.33 (29%) in optB88-vdW and 0.29 (25%) in RPBE. In rev-vdW-DF2, all of them were too strong. RPBE's error is mostly that of NH₃ and two alkanes, which it binds too weakly or not at all. In rev-vdW-DF2, 7 differences between them of over 0.2 eV (0.61 on average) were 25% off, and 100% had the right sign. So rev-vdW-DF2 missed our pass mark (0.2 eV and 25%, with differences under 50% off and 85% right in sign). Trends between faces are barely tested. No measured case had a halogen, a precursor or a large ligand, or was on Mo or a compound.", "A random 75 early fragments were searched again, about three times as hard and from another seed. In rev-vdW-DF2 that found a state over 0.1 eV lower (3% of a mean formation energy) in 6 of them, by at most 0.8 eV. The larger ones among them had had about 50 to 65 starts on PET-MAD, where later ones have 112."], "first_starts_that_became_something_else_on_PET-MAD": {"cyclo[CCCHCCHCH]* + H*": 4, "CHCCHCHCC* + H*": 2}, "formation_energy_eV": {"reaction": "6 CH4(g) → cyclo[CCHCHCCHCH]* + 10 H2(g)", "rev-vdW-DF2": 5.14, "r²SCAN+rVV10": 5.74, "optB88-vdW": 5.35, "RPBE": 7.21, "range": "2.07 eV, 35% of their mean size (0.60 eV without RPBE)", "signs": "agree"}, "in_rev-vdW-DF2": {"bonded": "C to 2 W (×2); C to 1 W (×4)", "bonds_to_the_slab_Å": {"C1–W(s)": [2.13, 2.37], "C2–W(s)": [2.23], "C4–W(s)": [2.31], "C6–W(s)": [2.13, 2.37], "C7–W(s)": [2.23], "C9–W(s)": [2.31]}, "own_bonds_Å": {"C1–C2": 1.48, "C2–C4": 1.43, "C4–C6": 1.49, "C6–C7": 1.48, "C1–C9": 1.49, "C7–C9": 1.43}, "bader_charge_e": -1.57, "bader_charges_e": {"C1": -0.51, "C2": -0.18, "C4": -0.2, "C6": -0.51, "C7": -0.18, "C9": -0.2}, "work_function_eV": {"clean": 5.02, "with_it": 4.55}, "d_band_centre_of_the_bonded_atoms_when_clean_eV": 0.0, "largest_move_of_a_slab_atom_Å": 0.1, "wavenumbers_cm-1": "107 186 193 343 370 394 450 495 576 588 605 735 746 773 776 896 932 932 962 1029 1089 1129 1239 1240 1254 1282 2975 2977 3055 3057", "poses_and_their_eV_above_it_on_the_structures_mesh": [["C to 2 W (×2); C to 1 W (×4)", 0.0], ["C to 2 W (×2); C to 1 W (×3); C to 3 W", 0.2], ["C to 2 W (×4); C to 1 W (×2)", 0.32], ["C to 3 W (×2); C to 2 W (×2); C to 1 W (×2)", 0.55]], "structure_Å": "C1 0.00 0.00 1.72; C2 -1.21 0.66 2.26; H3 -1.15 1.65 2.72; C4 -2.41 -0.09 2.14; H5 -3.36 0.24 2.61; C6 -2.25 -1.51 1.72; C7 -1.04 -2.17 2.26; H8 -1.09 -3.16 2.72; C9 0.17 -1.42 2.14; H10 1.11 -1.75 2.61; W(s) -1.61 0.56 0.07; W(s) 1.21 0.59 0.07; W(s) -3.46 -2.10 0.07; W(s) -0.64 -2.07 0.07"}, "run_times": ["a search for a fragment's poses with the learned potential PET-MAD (74 atoms): 488 s on 16 vCPUs (Intel Xeon).", "relaxations with a learned potential, and not DFT (74 atoms): 21 s on one shared H100.", "rev-vdW-DF2 relaxation of a slab, 5 runs (64 to 74 atoms): 78 to 300 s each on 16 vCPUs (AMD EPYC, Intel Xeon).", "rev-vdW-DF2 single point on a slab, with a search for lower electronic states, 3 runs (64 to 74 atoms): 35 to 337 s each on 16 vCPUs (AMD EPYC).", "r²SCAN+rVV10 single point on a slab, with a search for lower electronic states, 2 runs (64 to 74 atoms): 151 to 196 s each on 16 vCPUs (AMD EPYC, Intel Xeon).", "optB88-vdW single point on a slab, with a search for lower electronic states, 2 runs (64 to 74 atoms): 75 to 85 s each on 16 vCPUs (AMD EPYC, Intel Xeon).", "RPBE single point on a slab, with a search for lower electronic states, 2 runs (64 to 74 atoms): 36 to 108 s each on 16 vCPUs (AMD EPYC, Intel Xeon).", "rev-vdW-DF2 force constants of an adsorbate by finite differences in the DFT code, 2 runs (74 atoms): 1,055 to 1,338 s each on 16 vCPUs (AMD EPYC)."]}